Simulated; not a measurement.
{"formula": "Rb2Cu2TiS4", "space_group": "P4_2/mcm", "property": "relaxed structure and ground state", "method": {"name": "r²SCAN", "program": "VASP 6.6.1", "in_general": "The crystal is relaxed with density functional theory in VASP, a plane-wave PAW code, using r²SCAN, a meta-GGA functional, with spin. DFT starts from a learned potential's guess (PET-MAD or PET-OMat) where that lies near the starting structure, and from the starting structure too where the guess goes far. A few collinear magnetic orders are tried wherever a moment survives, and the relaxation keeps the starting symmetry unless such an order lowers it. All this is at 0 K, for perfectly ordered crystals, without zero-point energy, spin–orbit coupling, a Hubbard U or long-range dispersion forces. VASP gives the energies, forces and stresses, and our own optimiser moves the atoms and the cell, with the stress corrected for the finite cutoff."}, "values": {"volume_Å3_per_atom": 23.1, "density_g_per_cm3": 3.79, "formation_energy_eV_per_atom": -1.247, "cohesive_energy_eV_per_atom": 4.1, "band_gap_eV": 1.85, "least_direct_gap_eV": 2.12, "magnetic_order": "none"}, "structure": {"cell": {"a": 5.593, "c": 13.296}, "sites": [["Rb", "4i", 0.2611, 0.2611, 0], ["Cu", "4e", 0, 0.5, 0.25], ["Ti", "2b", 0, 0, 0.25], ["S", "8o", 0.2385, 0.2385, 0.3453]], "relaxed_in": "r²SCAN", "starting_structure": "a measured one from the Crystallography Open Database", "before_relaxation": {"space_group": "P4_2/mcm", "cell": {"a": 5.605, "c": 13.154}, "sites": [["Rb", "4i", 0.2631, 0.2631, 0], ["Cu", "4e", 0, 0.5, 0.25], ["Ti", "2b", 0, 0, 0.25], ["S", "8o", 0.2368, 0.2368, 0.348]]}}, "measured": ["Measured at 153 K: a = 5.605 Å and c = 13.154 Å (Huang and Ibers, Inorganic Chemistry, 2001; COD 4319681). The relaxed volume is 0.7% larger. In the measured cell, the relaxed fractional coordinates put every atom within 0.04 Å of its measured place."], "notes_on_the_results": {"notes": ["Relaxed Rb₂Cu₂TiS₄: space group P4_2/mcm, 18 atoms in the primitive cell, 23.10 Å³ per atom, 3.79 g/cm³", "Neighbours: Rb has 8 S at 3.47 Å [RbS₈ cube]. Cu has 4 S at 2.35 Å and 2 Ti at 2.80 Å [CuS₄ tetrahedron, angles 103 to 115°]. Ti has 4 S at 2.27 Å and 4 Cu at 2.80 Å [TiS₄ tetrahedron]. S has 1 Ti at 2.27 Å, 2 Cu at 2.35 Å and 4 Rb at 3.47 Å. The shortest Rb–Rb distance is 3.78 Å, Rb–Cu 3.87 Å, Rb–Ti 3.91 Å and Cu–Cu 3.95 Å.", "Formation energy: −1.247 eV per atom, from bcc Rb (space group Im-3m), fcc Cu (space group Fm-3m), ω-Ti (space group P6/mmm, lower in r²SCAN than its usual form) and orthorhombic S₈ (space group Fddd).", "Magnetism: no moments survive from a start with parallel spins.", "Band gap (r²SCAN): 1.85 eV, indirect, from M to Γ. The least direct gap is 2.12 eV, at a point near k = (0.04, 0.04, 0). Here k is in the reciprocal axes of the conventional cell."]}, "run_times": {"this_calculation": ["VASP, r²SCAN single point, 2 runs (18 atoms): 6.5 min (16 k-points, spin-polarised, light settings) and 12 min (64 k-points) on 4 vCPUs.", "The learned potential PET-OMat, finite-difference Hessian to precondition DFT's relaxation (18 atoms): 8 s on 4 vCPUs (Intel Xeon).", "VASP, r²SCAN relaxation (18 atoms, 16 k-points, 7 steps): 11 min on 16 vCPUs (Intel Xeon).", "VASP, r²SCAN single point with band energies (18 atoms, 32 k-points, bands at 40 k-points): 11 min on 16 vCPUs (AMD EPYC).", "Together these used 7.1 vCPU-hours."]}}